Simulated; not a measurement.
{"formula": "ErAl2Ge2", "space_group": "P-3m1", "property": "surface energy and work function", "of": {"face": "(1 0 -1 0)", "termination": "half a plane of Er, with AlGe at 1.22 Å beneath it as cut"}, "method": {"name": "r²SCAN on a slab", "program": "our DFT code", "known_error": "In our r²SCAN tests, work functions were 0.2 eV too low on average and up to 0.7 (37 faces of 16 crystals), and five elements' mean surface energies within 21% of measurement; compounds' are untested."}, "notes": ["The surface stress is rough: in our test on one face of a metal, it went from 0.8 to 1.9 N/m with the mesh and the thickness.", "The cut leaves half of one plane on each side, and a face that ends in a whole plane can have very different values.", "The cut breaks 10.8 Er–Al (3.37 Å), 10.8 Er–Ge (2.96 Å) and 7.2 Al–Ge (2.53 Å) bonds per nm², besides 3.6 Al–Al (3.10 Å) contacts, for the two new faces together.", "The slab is bare and stoichiometric. A learned potential (PET-OMat) chose its cut and starting positions, from which r²SCAN relaxed it. A reconstruction may have been missed, and no other thickness was tried.", "The remaining notes are on the crystal's structure and ground state.", "Er is calculated as trivalent, with its 4f electrons held in the core, so their moment and levels are left out. Its PAW file is pslibrary's, regenerated with an added f projector that was set by agreement with VASP."], "structure": {"cell": {"a": 4.23, "c": 6.557}, "sites": [["Er", "1a", 0, 0, 0], ["Al", "2d", "1/3", "2/3", 0.3549], ["Ge", "2d", "1/3", "2/3", 0.7437]], "relaxed_in": "r²SCAN", "starting_structure": "a calculated one from the Materials Project", "slab": {"atoms": 40, "thickness_A": 14.7, "surface_cell": {"a": 7.8, "b": 7.8, "gamma": 65.7}}}, "values": {"surface_energy_J_per_m2": 1.1, "work_function_eV": 3.47, "tensile_surface_stress_averaged_over_directions_N_per_m": 0.9, "outer_atoms_move_out_from_slab_middle_A": {"Er": -0.36}}, "ground_state": {"method": "r²SCAN", "program": "our DFT code", "energy_above_hull_meV_per_atom": 0, "magnetic_order_without_4f_moments": "none"}, "notes_on_the_results": {"notes": ["Another cut of this face gives 1.0 J/m², as the mean of its two sides."]}, "run_times": {"this_property": ["The learned potential PET-OMat, first guess at the structure, which DFT may not use (5 atoms): 9 s on 4 vCPUs (AMD EPYC).", "The learned potential PET-OMat, screening and relaxations of candidate slabs, 3 runs (at most 112 atoms): from 18 s (1 face) to 2.8 min (12 faces) on 16 vCPUs (AMD EPYC), summing to 3.7 min.", "Our DFT code, r²SCAN relaxation in a fixed cell, 4 runs (cell with vacuum): from 10 s (10 atoms, 81 k-points, 5 steps) to 48 s (30 atoms, 36 k-points, 6 steps) on 16 vCPUs (AMD EPYC), summing to 2.2 min.", "Our DFT code, r²SCAN single point, 4 runs: from 24 s (10 atoms, 882 k-points) to 37 s (30 atoms, 78 k-points, cell with vacuum) on 16 vCPUs (AMD EPYC), summing to 2.0 min.", "Our DFT code, r²SCAN single point, 4 runs: from 12 s (10 atoms, 169 k-points, cell with vacuum) to 59 s (5 atoms, 2,106 k-points) on 4 vCPUs (AMD EPYC), summing to 2.4 min.", "Together these used 2.3 vCPU-hours.", "These runs were for 4 cuts of its faces together."]}}